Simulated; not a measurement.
{"formula": "MgZnSnO4", "space_group": "Imma", "property": "phonon spectrum", "method": {"name": "harmonic phonons by finite displacements in r²SCAN", "program": "The DFT code for the forces and phonopy 4.13 for the interpolation, with our own scripts for the force constants and sums", "known_error": "In our tests of r²SCAN on insulators without moments, the highest optical frequency at Γ, without any longitudinal shift, was typically 1.3% from the measured one (91 crystals) and the entropy at 298 K 1.2% (62), with nine in ten within about 6 and 4%, but one soft polar mode was 30% too low."}, "notes": ["The force constants are from frozen waves at 5 distinct wavevectors, on a superlattice that is at least 12 Å across.", "The LO–TO splitting is from Born charges and ε∞ found by perturbation theory with r²SCAN.", "The optical frequencies at Γ are without the shift of the longitudinal modes.", "The sums over the modes are given whether or not the crystal survives to each temperature, and leave out anharmonicity and thermal expansion.", "An instability between the calculated wavevectors could be missed, as could a weak one to a uniform strain.", "The Debye temperature is that of a Debye spectrum with the same mean frequency, and can lie far from the usual one, which rests on the sound waves.", "The dispersion's lines are in the reciprocal axes of the conventional cell, and run from Γ up to the wave that doubles the primitive cell. A point with * is interpolated, which is least sure for the lowest branches, and can make a real mode imaginary. At ζ = 0 the longitudinal modes have their shift for that direction.", "Wavevectors q are in the reciprocal axes of the conventional cell.", "The values leave out spin–orbit coupling.", "The remaining notes are on the crystal's structure and ground state.", "The gap in r²SCAN is typically 20 to 30% too narrow, by our tests."], "values": {"has_imaginary_modes": false, "highest_frequency_cm-1": 695, "optical_frequencies_at_gamma_cm-1": [116, 125, 154, 161, 167, 167, 167, 171, 171, 259, 293, 310, 320, 340, 355, 362, 366, 386, 397, 410, 410, 412, 414, 421, 438, 444, 475, 476, 477, 500, 507, 511, 523, 549, 561, 577, 616, 638, 654], "highest_longitudinal_frequency_at_gamma_cm-1": 695, "frequencies_at_zone_boundary_cm-1": {"q = (1/2, 0, 1/2)": [79, 85, 112, 136, 138, 142, 157, 168, 171, 180, 186, 256, 256, 292, 305, 335, 338, 369, 369, 373, 376, 385, 395, 409, 412, 421, 431, 461, 491, 492, 492, 506, 509, 509, 522, 529, 580, 587, 591, 599, 653, 670], "q = (0, 1/2, 1/2)": [89, 101, 103, 105, 142, 152, 165, 174, 182, 189, 204, 213, 236, 293, 302, 309, 337, 344, 355, 366, 368, 394, 412, 433, 446, 451, 452, 461, 477, 482, 484, 487, 494, 508, 534, 542, 545, 561, 634, 637, 639, 664], "q = (0, 0, 1)": [101, 109, 139, 141, 147, 150, 155, 160, 174, 192, 197, 209, 286, 287, 299, 303, 319, 331, 362, 385, 401, 408, 413, 430, 433, 437, 442, 454, 469, 475, 480, 503, 507, 532, 542, 551, 576, 588, 602, 612, 623, 666], "q = (1/2, 1/2, 0)": [112, 112, 116, 116, 150, 150, 167, 167, 194, 194, 218, 218, 265, 265, 304, 304, 343, 343, 370, 370, 394, 394, 401, 401, 436, 436, 458, 458, 481, 481, 502, 502, 511, 511, 546, 546, 570, 570, 619, 619, 637, 637]}, "dispersion_cm-1": {"(ζ, 0, 0)": {"ζ = 0": [0, 0, 0, 116, 125, 155, 161, 167, 167, 167, 171, 196, 259, 293, 310, 320, 340, 355, 361, 366, 389, 397, 410, 410, 412, 421, 438, 444, 469, 475, 476, 477, 500, 511, 523, 549, 561, 577, 616, 638, 648, 654], "ζ = 1/2*": [76, 101, 128, 131, 142, 147, 150, 157, 166, 179, 186, 249, 260, 288, 306, 338, 341, 360, 368, 380, 383, 392, 403, 406, 417, 422, 425, 461, 475, 484, 490, 490, 505, 536, 536, 542, 568, 576, 602, 626, 636, 659], "ζ = 1": [101, 109, 139, 141, 147, 150, 155, 160, 174, 192, 197, 209, 286, 287, 299, 303, 319, 331, 362, 385, 401, 408, 413, 430, 433, 437, 442, 454, 469, 475, 480, 503, 507, 532, 542, 551, 576, 588, 602, 612, 623, 666]}, "(0, ζ, 0)": {"ζ = 0": [0, 0, 0, 116, 126, 154, 161, 167, 167, 167, 171, 171, 259, 293, 310, 320, 340, 355, 366, 370, 386, 397, 410, 410, 412, 414, 438, 444, 474, 476, 477, 500, 507, 511, 523, 549, 561, 565, 616, 638, 654, 661], "ζ = 1/2*": [85, 105, 106, 132, 147, 156, 157, 174, 182, 182, 184, 217, 220, 296, 310, 321, 329, 342, 346, 377, 378, 394, 417, 422, 439, 450, 453, 463, 470, 478, 492, 494, 496, 506, 519, 543, 569, 581, 630, 638, 643, 643], "ζ = 1": [101, 109, 139, 141, 147, 150, 155, 160, 174, 192, 197, 209, 286, 287, 299, 303, 319, 331, 362, 385, 401, 408, 413, 430, 433, 437, 442, 454, 469, 475, 480, 503, 507, 532, 542, 551, 576, 588, 602, 612, 623, 666]}, "(0, 0, ζ)": {"ζ = 0": [0, 0, 0, 116, 125, 154, 161, 167, 167, 167, 171, 179, 259, 293, 310, 320, 347, 355, 361, 366, 386, 397, 410, 412, 414, 421, 438, 444, 469, 475, 477, 494, 507, 509, 511, 523, 549, 577, 616, 619, 654, 695], "ζ = 1/2*": [68, 81, 116, 133, 136, 141, 156, 160, 167, 171, 186, 191, 269, 291, 305, 330, 340, 344, 354, 378, 386, 406, 411, 417, 421, 426, 445, 451, 468, 491, 491, 491, 511, 515, 516, 523, 562, 570, 611, 612, 652, 681], "ζ = 1": [101, 109, 139, 141, 147, 150, 155, 160, 174, 192, 197, 209, 286, 287, 299, 303, 319, 331, 362, 385, 401, 408, 413, 430, 433, 437, 442, 454, 469, 475, 480, 503, 507, 532, 542, 551, 576, 588, 602, 612, 623, 666]}}, "density_of_states": {"bin_width_cm-1": 40, "percent_of_modes": [0, 1, 5, 9, 10, 3, 2, 6, 7, 8, 10, 7, 11, 6, 4, 5, 4, 0]}, "mean_frequency_cm-1": 369, "mean_frequency_by_element_cm-1": {"Mg": 341, "Zn": 179, "Sn": 216, "O": 461}, "debye_temperature_of_the_mean_frequency_K": 707, "widest_gap_cm-1": 0, "zero_point_energy_meV_per_atom": 68.5, "vibrational_free_energy_meV_per_atom": {"50 K": 68, "100 K": 67, "200 K": 60, "298 K": 46, "600 K": -34, "1000 K": -196}, "vibrational_entropy_J_per_K_mol_atoms": {"50 K": 0.8, "100 K": 3.6, "200 K": 10.7, "298 K": 17.4, "600 K": 32.4, "1000 K": 44.5}, "isochoric_heat_capacity_J_per_K_mol_atoms": {"50 K": 2.1, "100 K": 6.5, "200 K": 14.5, "298 K": 18.9, "600 K": 23.1, "1000 K": 24.3}, "isochoric_specific_heat_at_298_K_J_per_g_K": 0.485, "mean_on_site_force_constant_N_per_m": {"Mg": 184, "Zn": 148, "Sn": 455, "O": 215}, "rms_displacement_along_one_axis_at_298_K_Å": {"Mg": 0.072, "Zn": 0.074, "Sn": 0.058, "O": 0.07}, "rms_displacement_along_one_axis_at_0_K_Å": {"Mg": 0.049, "Zn": 0.041, "Sn": 0.03, "O": 0.051}, "rms_displacement_by_axis_at_298_K_Å": {"Mg": {"a": 0.071, "b": 0.073, "c": 0.072}, "Zn": {"a": 0.077, "b": 0.072, "c": 0.073}, "Sn": {"a": 0.065, "b": 0.052, "c": 0.058}, "O": {"a": 0.072, "b": 0.068, "c": 0.07}}}, "structure": {"cell": {"a": 6.007, "b": 6.22, "c": 8.587}, "sites": [["Mg", "4c", 0.25, 0.25, 0.25], ["Zn", "4e", 0, 0.25, 0.6409], ["Sn", "4a", 0, 0, 0], ["O", "8h", 0, 0.0193, 0.2363], ["O", "8i", 0.2337, 0.25, 0.0043]], "relaxed_in": "r²SCAN", "starting_structure": "a calculated one from the Alexandria database"}, "ground_state": {"method": "r²SCAN", "program": "dft", "energy_above_hull_meV_per_atom": 0, "magnetic_order": "none"}, "notes_on_the_results": {"notes": ["The zone's boundary is listed only where a wave doubles the cell. The softest mode there has 56% of its kinetic energy on Sn, 22% on Zn and 18% on O.", "The spectrum has no gap wider than 6 cm⁻¹."]}, "run_times": {"this_property": ["r²SCAN single point, 19 runs (14 atoms, 128 k-points): 13 to 26 s each on 4 vCPUs (AMD EPYC), summing to 7.5 min.", "r²SCAN single point, 46 runs (28 atoms, 64 k-points): 11 to 19 s each on 16 vCPUs (AMD EPYC), summing to 12 min.", "r²SCAN DFPT permittivity and Born charges with their ground state (14 atoms, 5×5×5 k-mesh, further k-points of its own for the field's response): 26 s on 4 vCPUs (AMD EPYC 9R45).", "phonopy, phonon spectrum and thermal properties from given force constants (14 atoms): 4 s on 4 vCPUs (AMD EPYC).", "phonopy, phonon density of states from given force constants (14 atoms): 2 s on 4 vCPUs (AMD EPYC).", "phonopy, phonon dispersion from given force constants (14 atoms): 1 s on 4 vCPUs (AMD EPYC).", "Together these used 3.8 vCPU-hours."]}}